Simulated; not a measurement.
{"formula": "Ti8CO3", "space_group": "C2/m", "property": "relaxed structure and formation energy", "method": {"name": "r²SCAN", "program": "dft", "known_error": "On compounds other than oxides and halides in our tests, it missed measured formation enthalpies by 0.06 eV per atom and volumes by 1.6% on average. Its competing phases and elements may have used any of our builds. Put on one zero, their energies agreed within 0.13 meV per atom in nine of ten, but about one magnetic run in fifty ended in another state."}, "notes": ["A learned potential took the relaxation's first steps, and DFT finished it. No distortion of lower symmetry was looked for, except any that an order of spins or orbitals brings, so the crystal may be unstable against one.", "The hull is built from a list of measured and predicted phases of these elements, in the same method. Most of those were relaxed by a learned potential and then loosely by DFT, which in a few left the potential's cell as it was.", "In our tests the cohesive energies of 22 transition metals missed by 0.4 eV per atom on average, and a compound carries its elements' errors in proportion.", "The states at the Fermi level are averaged over about 0.1 eV.", "A label such as Ti1 counts that element's sites, in the structure's order.", "The formation energy is relative to ω-Ti (lower in r²SCAN than its usual form), graphite and O₂ molecules.", "Our list of phases has no other structure of this formula, so none was compared."], "structure": {"cell": {"a": 9.59, "b": 5.975, "c": 7.051, "beta": 132.84}, "sites": [["Ti", "4i", 0.1993, 0, 0.6673], ["Ti", "4i", 0.2938, 0, 0.329], ["Ti", "8j", 0.0455, 0.2475, 0.8346], ["C", "2a", 0, 0, 0], ["O", "2b", 0, 0.5, 0], ["O", "4f", 0.25, 0.25, 0.5]], "relaxed_in": "r²SCAN", "before_relaxation": {"source": "a guess, made by putting other elements into another crystal's structure, and relaxing or resizing it with learned potentials", "space_group": "C2/m", "cell": {"a": 9.557, "b": 5.986, "c": 7.037, "beta": 132.67}, "sites": [["Ti", "4i", 0.1988, 0, 0.6674], ["Ti", "4i", 0.294, 0, 0.3292], ["Ti", "8j", 0.0462, 0.2477, 0.8342], ["C", "2a", 0, 0, 0], ["O", "2b", 0, 0.5, 0], ["O", "4f", 0.25, 0.25, 0.5]]}}, "values": {"formation_energy_eV_per_atom": -1.682, "energy_above_hull_meV_per_atom": 10, "cohesive_energy_eV_per_atom": 6.15, "band_gap_eV": 0.0, "states_at_fermi_level_per_eV_per_atom": 0.5, "unenhanced_sommerfeld_coefficient_mJ_per_K2_per_mol_of_atoms": 1.19, "density_g_per_cm3": 4.97, "volume_Å3_per_atom": 12.34, "magnetic_order": "none", "dimensions_of_bonding": 3, "is_polar": false, "nearest_neighbours_Å": {"Ti–C": 2.1, "Ti–O": 2.12}, "neighbours": {"Ti1": "3 O at 2.15 Å and 12 Ti at 2.81 to 3.07 Å", "Ti2": "1 C at 2.11 Å, 2 O at 2.13 Å and 12 Ti at 2.90 to 3.07 Å", "Ti3": "1 C at 2.10 Å, 2 O at 2.12 and 2.13 Å and 12 Ti at 2.85 to 3.06 Å", "C": "6 Ti (4 at 2.10 and 2 at 2.11 Å) [CTi₆ octahedron]", "O1": "6 Ti (4 at 2.13 and 2 at 2.15 Å) [OTi₆ octahedron]", "O2": "6 Ti (2 at 2.12, 2 at 2.13 and 2 at 2.15 Å) [OTi₆ octahedron]"}, "lowest_mixture_of_other_formulas": [{"formula": "Ti3O", "space_group": "Cmmm", "share_of_atoms": 0.444, "formation_energy_eV_per_atom": -1.531, "structure_is_from": "our own calculations"}, {"formula": "Ti6C3O2", "space_group": "C2/m", "share_of_atoms": 0.306, "formation_energy_eV_per_atom": -1.682, "structure_is_from": "Alexandria"}, {"formula": "Ti2O", "space_group": "Pnnm", "share_of_atoms": 0.25, "formation_energy_eV_per_atom": -1.986, "structure_is_by_analogy": true}], "energy_above_that_mixture_meV_per_atom": 10}, "notes_on_the_results": {"notes": ["Through its 3 O, Ti1 shares edges with 3 Ti, and corners with 9 Ti (Ti–O–Ti 88 to 180°). Through their 1 C and 2 O, Ti2 and Ti3 each share edges with 3 Ti, and corners with 9 Ti (Ti–C/O–Ti 88 to 180°).", "The Ti₃O in the mixture lies 6 meV per atom below a measured form, which is in space group P-31c (COD 1529954).", "The relaxed crystal is itself among the listed phases, one built by analogy with a form of Ti₈CN₃.", "No lower state came from starting with parallel spins."]}, "run_times": {"relaxation_and_ground_state": ["The learned potential PET-MAD, first guess at the structure, which DFT may not use (12 atoms): 9 s on 4 vCPUs (Intel Xeon).", "r²SCAN single point, 2 runs (12 atoms): 10 s (245 k-points, light settings) and 16 s (4×4×4 k-mesh, spin-polarised) on 4 vCPUs (AMD EPYC).", "r²SCAN single point, 3 runs (12 atoms): from 10 s (245 k-points, spin-polarised, light settings) to 15 s (648 k-points) on 16 vCPUs (AMD EPYC), summing to 36 s.", "r²SCAN relaxation (12 atoms, 256 k-points, 5 steps): 11 s on 16 vCPUs (AMD EPYC).", "r²SCAN single point with band energies (12 atoms, 320 k-points, bands at 403 k-points): 17 s on 16 vCPUs (AMD EPYC).", "Together these used 19 vCPU-minutes."]}}